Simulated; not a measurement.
{"formula": "Ca3EuN2I2", "space_group": "Pm", "property": "magnetic ground state among collinear orders", "method": {"name": "r²SCAN", "program": "dft", "known_error": "On compounds whose moments are Eu's in our tests, it told rightly whether a magnet has a net moment or is an antiferromagnet in 40 of 65, gave a net moment to 25 of the 51 antiferromagnets, and gave moments to all 6 that have no magnetic order. Its competing phases and elements may have used any of our builds. Put on one zero, their energies agreed within 0.13 meV per atom in nine of ten, but about one magnetic run in fifty ended in another state."}, "notes": ["The moments are spins alone, and a site's is that within a sphere whose radius is about 0.4 of its atom's shortest bond.", "A label such as N1 counts that element's sites, in the structure's order.", "The values with spin–orbit coupling rest on a further run, with no atom moved and the spins started along c. All the others leave it out.", "r²SCAN can make the volume of a compound of divalent Eu 5% too small.", "r²SCAN puts europium's filled 4f states too high, so the real gap may be much wider than r²SCAN's.", "The ground state's two gaps alone don't show whether spin–orbit coupling has inverted the bands.", "With spin–orbit coupling a gap in r²SCAN is usually too narrow, unless the bands are inverted, so it needn't be nearer the real one than the gap without."], "caution": "Some of these results are doubtful; see the notes after them.", "structure": {"cell": {"a": 6.635, "b": 3.825, "c": 7.696, "beta": 106.78}, "sites": [["Ca", "1a", 0, 0, 0], ["Ca", "1a", 0.4408, 0, 0.3295], ["Ca", "1b", 0.4969, 0.5, 0.0026], ["Eu", "1b", 0.9443, 0.5, 0.3365], ["N", "1a", 0.7185, 0, 0.1669], ["N", "1b", 0.2214, 0.5, 0.1659], ["I", "1a", 0.2257, 0, 0.6774], ["I", "1b", 0.7186, 0.5, 0.6711]], "relaxed_in": "r²SCAN", "starting_structure": "a calculated one, made by putting other elements into a structure from the Materials Project or the Crystallography Open Database and relaxing it with the learned potential PET-OMat"}, "values": {"magnetic_order": "ferromagnetic", "kind_of_order_is_decided_in_this_method": true, "net_moment_μB_per_formula_unit": 7.0, "magnetisation_T": 0.44, "site_moments_μB": {"Eu": 6.67, "N1": -0.08, "N2": -0.04}, "with_spin_orbit": {"sizes_of_spin_moments_μB": {"Eu": 6.64}, "net_spin_moment_μB_per_formula_unit": 6.98}, "without_it_on_the_same_k_points": {"sizes_of_spin_moments_μB": {"Eu": 6.67}, "net_spin_moment_μB_per_formula_unit": 7.0}, "list_of_orders": [{"order": "parallel spins", "energy_meV_per_magnetic_atom": 0}, {"order": "spins opposed in none of the Eu–Eu pairs at 3.83 Å, all at 6.64 Å and none at 7.70 Å", "energy_meV_per_magnetic_atom": 1.5}, {"order": "spins opposed in none of the Eu–Eu pairs at 3.83 Å, none at 6.64 Å and all at 7.70 Å", "energy_meV_per_magnetic_atom": 1.5}, {"order": "spins opposed in none of the Eu–Eu pairs at 3.83 Å, all at 6.64 Å and all at 7.70 Å", "energy_meV_per_magnetic_atom": 1.6}, {"order": "spins opposed in all of the Eu–Eu pairs at 3.83 Å, none at 6.64 Å and all at 7.70 Å", "energy_meV_per_magnetic_atom": 15.9}]}, "ground_state": {"method": "r²SCAN", "program": "dft", "energy_above_hull_meV_per_atom": 12}, "notes_on_the_results": {"notes": ["By their coarse meshes of k-points, the list's energies can be several meV off.", "Another structure of this formula, one from OQMD in space group P3m1, lies 7 meV per atom below the crystal.", "This is the lowest state found from nine collinear starts. The list's distances and energies, per Eu, are from rougher runs with fewer k-points, on the structure relaxed from parallel spins. With the full k-points, and relaxed only where that promised a gain, the best other state lies 1.5 meV per Eu higher. The list leaves out further states, from +8.1 up."]}}